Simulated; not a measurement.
{"formula": "SrMg2Cu9", "space_group": "P6_3/mmc", "property": "Bader charges", "method": {"name": "r²SCAN, with Bader's analysis of the density", "program": "our DFT code", "known_error": "In our tests on over 100 crystals, our DFT code's and VASP's mean charges of an element differed by 0.01 e in the median, and by about 0.3 e at most, in perchlorates, where our DFT code's match a calculation with all the electrons."}, "notes": ["Sites are numbered by element in the order of the structure's list, and are given only where an element's atoms differ by 0.05 e or more.", "A Bader charge is not an oxidation state: in a salt it's usually smaller, and in an alloy it also counts how the atoms share the space.", "Our own script averages the atoms' charges, and gives any maximum of the density on a bond between two like atoms of a non-metal or metalloid to those atoms.", "Electrons between the atoms, as in an electride, count as an atom's unless the density has a maximum there."], "structure": {"cell": {"a": 5.057, "c": 16.015}, "sites": [["Sr", "2c", "1/3", "2/3", 0.25], ["Mg", "4f", "1/3", "2/3", 0.0305], ["Cu", "2a", 0, 0, 0], ["Cu", "2b", 0, 0, 0.25], ["Cu", "2d", "1/3", "2/3", 0.75], ["Cu", "12k", 0.1682, 0.3364, 0.6219]], "relaxed_in": "r²SCAN", "starting_structure": "a calculated one from the Open Quantum Materials Database"}, "values": {"mean_charges_e": {"Sr": 1.31, "Mg": 1.54, "Cu": -0.49}, "charges_of_unlike_sites_e": {"Cu1": -0.68, "Cu2": -0.25, "Cu3": -0.25, "Cu4": -0.53}, "mean_basin_volumes_Å3": {"Sr": 16.5, "Mg": 6.6, "Cu": 16.4}}, "ground_state": {"method": "r²SCAN", "program": "our DFT code", "energy_above_hull_meV_per_atom": 3, "magnetic_order": "none"}, "run_times": {"this_property": ["Our DFT code, r²SCAN single point with Bader charges (24 atoms, 400 k-points): 35 s on 16 vCPUs (Intel Xeon)."]}}